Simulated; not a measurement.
{"formula": "CuCd2GaSe4", "space_group": "I-42m", "property": "second-order optical susceptibility", "method": {"name": "r²SCAN perturbation theory to third order, for the electrons at low frequency with the ions held, on the structure from r²SCAN+rVV10", "program": "The DFT code, with our own scripts for the figures over directions", "known_error": "The error of these figures isn't known, since our tests against measurement counted no such run."}, "notes": ["The response has local fields but no excitons, and keeps r²SCAN's own gap, which is about 0.6 eV on its k-mesh, though a mesh can miss the band edges.", "Copper's filled 3d levels lie too high in r²SCAN, which often makes the gap far too narrow, so the electrons' response may be several times too large.", "A direction in square brackets is a lattice vector's.", "The remaining notes are on the crystal's structure and ground state.", "r²SCAN+rVV10 puts Cu's and Ag's filled d levels too high, so such a compound's gap is typically 0.6 to 1.1 eV too narrow, and can close."], "caution": "Some of these results are doubtful; see the notes after them.", "structure": {"cell": {"a": 5.802, "c": 11.782}, "sites": [["Cu", "2a", 0, 0, 0], ["Cd", "4d", 0, 0.5, 0.25], ["Ga", "2b", 0, 0, 0.5], ["Se", "8i", 0.2499, 0.2499, 0.3895]], "relaxed_in": "r²SCAN+rVV10", "starting_structure": "a calculated one from the Materials Project"}, "values": {"powder_d_pm_per_V": null, "largest_d_with_pump_and_harmonic_polarised_alike_pm_per_V": null}, "ground_state": {"method": "r²SCAN+rVV10", "program": "dft", "energy_above_hull_meV_per_atom": 21, "magnetic_order": "none"}, "notes_on_the_results": {"notes": ["This run failed a check, so its figures are only in these notes, as calculated, and aren't given as values. In r²SCAN+rVV10 the least direct gap is only 0.56 eV, under our limit of 0.7 eV, below which a response of third order depends strongly on the gap, and may not be converged.", "d = χ⁽²⁾/2 in pm/V, with x, y and z along a, b and c: d₁₄ = −38.6, and symmetry gives the rest.", "Kurtz and Perry's root mean square over orientations, as for a powder, is 32.6 pm/V. With the pump and its harmonic polarised alike, d reaches 44.6 pm/V, along [221].", "The electrons' refractive index at low frequency is 2.861 for light polarised across c and 2.839 along it. Miller's ratio, the powder's d over the cube of the mean susceptibility of 7.14, is 0.090 pm/V. The run bounds its own numerical error at 0.04 pm/V in an entry of d."]}, "run_times": {"this_property": ["r²SCAN DFPT Raman tensors and χ⁽²⁾ with their ground state (8 atoms, 4×4×4 k-mesh, 7×7×7 k-mesh for the density and further k-points of its own for the field's response): 18 min on 16 vCPUs (AMD EPYC)."]}}